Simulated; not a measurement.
{"formula": "SrCuCrTe3", "space_group": "Cmcm", "property": "magnetic ground state among collinear orders", "method": {"name": "r²SCAN+rVV10", "program": "dft", "known_error": "On metals of V to Ni other than oxides and halides in our tests, it told rightly whether a magnet has a net moment or is an antiferromagnet in 82 of 96, made strong magnets' net moments 14% too large on average, and gave moments to 13 of 22 that have no magnetic order. Its competing phases and elements may have used any of our builds. Put on one zero, their energies agreed within 0.13 meV per atom in nine of ten, but about one magnetic run in fifty ended in another state."}, "notes": ["The moments are spins alone, and a site's is that within a sphere whose radius is about 0.4 of its atom's shortest bond.", "A label such as Te1 counts that element's sites, in the structure's order.", "The values with spin–orbit coupling rest on a further run, with no atom moved and the spins started along c. All the others leave it out.", "The polarisation is averaged over about 0.1 eV.", "Moments that are too large can reverse the polarisation's sign, as they do in iron.", "In our tests, without rVV10, r²SCAN made most magnetic metals' net moments too large, a few by over half. A weak moment can be several times too large, and even a large one may not be real."], "caution": "Some of these results are doubtful; see the notes after them.", "values": {"magnetic_order": "ferromagnetic", "kind_of_order_is_decided_in_this_method": false, "net_moment_μB_per_formula_unit": 3.03, "magnetisation_T": 0.23, "site_moments_μB": {"Cu": -0.05, "Cr": 3.36, "Te1": -0.09, "Te2": -0.09}, "spin_polarisation_at_fermi_level_percent": 59, "with_spin_orbit": {"sizes_of_spin_moments_μB": {"Cr": 3.37}, "net_spin_moment_μB_per_formula_unit": 3.09}, "without_it_on_the_same_k_points": {"sizes_of_spin_moments_μB": {"Cr": 3.35}, "net_spin_moment_μB_per_formula_unit": 3.03}, "list_of_orders": [{"order": "spins opposed in none of the Cr–Cr pairs at 4.19 Å, none at 5.36 Å and all at 7.20 Å", "energy_meV_per_magnetic_atom": -0.1}, {"order": "parallel spins", "energy_meV_per_magnetic_atom": 0}, {"order": "spins opposed in none of the Cr–Cr pairs at 4.19 Å, half at 5.36 Å and all at 7.20 Å", "energy_meV_per_magnetic_atom": 25}, {"order": "spins opposed in none of the Cr–Cr pairs at 4.19 Å, half at 5.36 Å and none at 7.20 Å", "energy_meV_per_magnetic_atom": 30}, {"order": "spins opposed in all of the Cr–Cr pairs at 4.19 Å, none at 5.36 Å and half at 7.20 Å", "energy_meV_per_magnetic_atom": 43}]}, "structure": {"cell": {"a": 4.19, "b": 13.78, "c": 10.725}, "sites": [["Sr", "4c", 0, 0.2386, 0.25], ["Cu", "4c", 0, 0.5375, 0.25], ["Cr", "4a", 0, 0, 0], ["Te", "4c", 0, 0.9286, 0.25], ["Te", "8f", 0, 0.3675, 0.5425]], "relaxed_in": "r²SCAN+rVV10", "starting_structure": "a calculated one from the Open Quantum Materials Database"}, "ground_state": {"method": "r²SCAN+rVV10", "program": "dft", "energy_above_hull_meV_per_atom": 86}, "notes_on_the_results": {"notes": ["By their coarse meshes of k-points, the list's energies can be several meV off.", "The magnetic order is undecided, since the lowest states are too close to rank with confidence. One of them has opposed spins and no net moment, and the values are for another.", "This is the lowest state found from nine collinear starts. The list's distances and energies, per Cr, are from rougher runs with fewer k-points, on the structure relaxed from parallel spins. With the full k-points, and relaxed only where that promised a gain, the best other state lies 0.7 meV per Cr higher. The list leaves out further states, from +33 up.", "It isn't a half-metal: the minority spin has a gap of 0.94 eV, but the Fermi level lies 0.18 eV below it."]}}